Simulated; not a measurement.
{"formula": "Zr2InC", "space_group": "P6_3/mmc", "property": "the elastic constants, and the bulk, shear and Young's moduli, in HSE06+D3", "method": {"name": "small strains in HSE06, starting from the crystal as relaxed in HSE06+D3", "program": "dft", "run_in": "HSE06+D3", "as_run": ["The DFT code strained the relaxed crystal in HSE06+D3. Its stresses are corrected for a coarse k-mesh by runs of r²SCAN+rVV10. r²SCAN+rVV10 has next to no gap there, so a second coarse mesh checks that correction."], "in_general": "The crystal is relaxed in HSE06, with D3 dispersion if its ground state is in HSE06+D3 or has layers, chains or molecules, and strained slightly along each independent direction, in its magnetic order. Each cell's atoms are relaxed on a coarse k-mesh, and r²SCAN's change of stress on a fine one corrects for that, except in magnetic, correlated or nearly gapless insulators. The moduli are Hill's means at 0 K. The DFT code relaxes the crystal and each strained cell's atoms, and gives the stresses. Our own scripts combine them and fit the constants.", "caveats": ["Those differ slightly, which adds to the error of any difference between the runs, and can by itself fail a check."]}, "notes": ["The DFT code strained the relaxed crystal in HSE06+D3. Its stresses are corrected for a coarse k-mesh by runs of r²SCAN+rVV10. r²SCAN+rVV10 has next to no gap there, so a second coarse mesh checks that correction."], "structure": {"cell": {"a": 3.305, "c": 14.793}, "sites": [["Zr", "4f", "1/3", "2/3", 0.5829], ["In", "2c", "1/3", "2/3", 0.25], ["C", "2a", 0, 0, 0]], "relaxed_in": "HSE06+D3", "starting_structure": "a calculated one from the Materials Project"}, "values": {"bulk_modulus_in_HSE06+D3_in_GPa": 143, "shear_modulus_in_HSE06+D3_in_GPa": 103, "Young's_modulus_in_HSE06+D3_in_GPa": 250}, "notes_on_the_results": {"notes": ["Elastic constants in GPa (atoms relaxed under strains of about 2%, x along a and y in the plane of a and b): C₁₁ = 298, C₁₂ = 71.9, C₁₃ = 70.4, C₃₃ = 271, C₄₄ = 94.0.", "A polycrystal, by Hill's mean: bulk modulus 143 GPa, shear modulus 103 GPa, Young's modulus 250 GPa, Poisson's ratio 0.21.", "With 162 k-points on the coarse mesh in place of 128, the bulk and shear moduli are 143 and 104 GPa, and single strains' stiffnesses move by up to 2%.", "Held at HSE06+D3's lattice and not its own, and with its atoms relaxed, r²SCAN+rVV10 gives a bulk modulus of 156 GPa and a shear modulus of 99.8 GPa."], "on_the_method": {"caveats": ["With 162 k-points on the coarse mesh in place of 128, the bulk and shear moduli are 143 and 104 GPa, and single strains' stiffnesses move by up to 2%."]}}, "run_times": {"this_calculation": ["r²SCAN+rVV10 relaxation in a fixed cell for the elastic constants, 5 runs (8 atoms, 2,000 k-points): from 13 s (3 steps) to 2.1 min (5 steps) on 16 vCPUs, summing to 4.8 min.", "HSE06+D3 relaxation in a fixed cell for the elastic constants, 4 runs (8 atoms, 128 k-points, 3 steps): 41 s to 2.8 min each on 16 vCPUs, summing to 5.7 min.", "r²SCAN+rVV10 single point for the elastic constants, 8 runs (8 atoms): from 14 s (128 k-points) to 20 s (162 k-points) on 4 vCPUs (Intel Xeon), summing to 2.3 min.", "r²SCAN+rVV10 single point for the elastic constants, 4 runs (8 atoms, 2,000 k-points): 5 to 16 s each on 16 vCPUs (AMD EPYC), summing to 37 s.", "HSE06+D3 single point for the elastic constants, 4 runs (8 atoms, 162 k-points): 25 to 81 s each on 16 vCPUs, summing to 3.0 min.", "Together these used 3.9 vCPU-hours."]}}